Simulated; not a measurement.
{"material": "amorphous Zr₇₆Al₂₄ oxide", "nominal_atomic_percent": {"Al": 8.33, "O": 65.28, "Zr": 26.39}, "how_its_cells_were_made": "The learned potential PET-MAD-S 1.6 cooled 6 melts of about 98 atoms (starting temperature 3400 to 4100 K) at 76 to 240 K/ps, with its pressure corrected to DFT's, to 45% of their starting temperature, and then to 300 K in a few ps. VASP, in r²SCAN+rVV10 without spin, then relaxed each glass's atoms and volume at 0 K. Springs kept the hot anions from pairing. So fast a quench leaves more disorder than a real glass has, and the composition may really crystallise or unmix.", "cell": "Number 5 of 6. One cell's values scatter about the glass's.", "atoms_in_the_cell": {"Al": 8, "O": 64, "Zr": 26}, "structure": {"method": "A learned potential's quench, last relaxed in r²SCAN+rVV10 by our DFT code.", "cubic_cell_side_angstrom": 10.758, "positions_angstrom": {"Al": [[8.69, 8.64, 9.61], [6.5, 6.89, 0.09], [1.21, 2.18, 6.99], [9.4, 5.54, 6.49], [5.22, 1.78, 0.26], [5.67, 3.34, 6.83], [2.3, 6.3, 2.87], [5.86, 6.05, 8.49]], "O": [[2.41, 0.39, 1.7], [8.76, 10.34, 9.35], [5.26, 0.83, 1.79], [3.89, 6.1, 3.93], [9.44, 1.77, 0.83], [1.2, 1.46, 10.51], [0.08, 6.07, 7.32], [5.85, 4.3, 8.37], [9.82, 7.63, 10.52], [9.22, 7.67, 2.5], [6.07, 7.73, 1.66], [3.08, 5.09, 9.66], [1.7, 4.91, 3.89], [8.23, 2.18, 8.9], [5.04, 6.96, 9.75], [8.48, 9.17, 4.86], [7.08, 2.93, 3.24], [0.7, 10.12, 8.97], [7.14, 8.54, 10.39], [6.09, 8.11, 4.75], [10.75, 10.24, 0.75], [0.58, 5.01, 9.77], [3.99, 9.13, 0.3], [1.26, 3.34, 1.32], [9.41, 1.21, 3.37], [6.09, 0.34, 10.15], [10.67, 2.19, 8.2], [8.82, 7.82, 8.01], [3.74, 1.48, 10.03], [4.2, 3.41, 3.46], [9.01, 4.7, 10.74], [5.54, 4.74, 5.54], [1.49, 3.79, 6.17], [7.23, 2.99, 6.09], [8.2, 6.35, 5.54], [9.47, 4.12, 5.47], [5.88, 7.0, 7.08], [2.38, 2.92, 8.36], [6.21, 5.15, 0.58], [1.56, 1.97, 3.57], [4.2, 3.19, 0.93], [0.82, 6.33, 1.74], [8.79, 4.6, 7.91], [1.92, 8.02, 3.19], [6.82, 2.55, 0.46], [0.57, 9.61, 5.86], [9.81, 4.07, 2.9], [4.06, 2.74, 6.3], [3.45, 6.03, 1.46], [8.57, 0.6, 6.65], [2.17, 0.7, 6.76], [5.68, 1.72, 7.82], [2.17, 7.36, 8.54], [6.66, 5.74, 3.22], [3.34, 5.73, 6.64], [3.67, 0.05, 4.18], [3.06, 8.54, 5.87], [0.33, 10.08, 3.3], [7.41, 6.13, 9.43], [6.47, 9.61, 7.35], [10.65, 1.84, 5.71], [3.29, 10.09, 8.62], [1.69, 8.39, 0.3], [7.33, 10.08, 2.31]], "Zr": [[4.53, 7.15, 5.57], [1.89, 5.25, 7.97], [5.04, 4.92, 2.19], [3.13, 7.1, 10.42], [5.82, 9.67, 0.82], [0.38, 1.1, 1.96], [2.09, 9.62, 4.38], [9.69, 6.06, 9.2], [2.25, 10.3, 10.54], [7.1, 0.38, 8.34], [10.6, 4.7, 1.22], [7.44, 8.11, 3.17], [7.39, 4.46, 4.54], [0.34, 3.45, 4.3], [1.79, 9.25, 7.57], [3.39, 4.28, 5.13], [0.16, 8.38, 1.74], [9.02, 2.59, 6.95], [9.76, 10.7, 5.02], [7.51, 8.21, 6.43], [3.71, 1.29, 7.94], [7.74, 1.48, 2.11], [2.53, 3.22, 10.47], [3.61, 1.5, 2.91], [7.39, 3.94, 9.86], [10.13, 1.0, 9.75]]}}, "density": {"method": "The volume that VASP's r²SCAN+rVV10 gave after the learned potential's quench.", "known_error": "It was 4% from the measured density (root mean square) in 45 oxide glasses and dense films.", "g_per_cm3": 4.82}, "thermal_conductivity": {"method": "Calculated by the harmonic theory of Allen and Feldman, in r²SCAN+rVV10 without spin, by our plane-wave PAW DFT code. That relaxed the cell's atoms again at its volume, to 0.003 eV/Å, and found its force constants by perturbation theory, at 500 eV and Γ. They were interpolated to 4×4×4 wavevectors, with the long-ranged forces of the Born charges. A mode's diffusivity sums its couplings to the others by the heat flux, and we gave that sum's delta function a Gaussian's standard deviation of 1.2 meV, which is four spacings of the lower half of the modes. The modes have Bose–Einstein statistics, and the structure is frozen at every temperature. Anharmonicity, the long free paths of sound waves, any electrons' heat and a film's interfaces are left out.", "known_error": "It usually reads low, and it failed its check on films. For about 55 bulk oxide glasses at room temperature, it gave a median 0.8 of the measured value, and 0.65 to 1.1 for eight in ten. About a quarter of those were measured as diffusivities, which we multiplied by our own heat capacities. For 19 oxide and nitride films the median was 0.8 too, but that range was 0.5 to 1.6, and it predicted the changes between one laboratory's films no better than assuming none. In–Zn and In–Ga–Zn oxides read 0.45 to 0.75, and no oxide of Hf or Zr could be checked. Other temperatures are nearly unchecked, and the cold values can be much lower still, as Si₃N₄'s was at 100 K.", "at_300_k_w_per_m_k": 0.968, "along_x_y_and_z_at_300_k_w_per_m_k": [0.927, 0.973, 1.01], "by_temperature_w_per_m_k": {"100 K": 0.448, "150 K": 0.645, "200 K": 0.79, "250 K": 0.894, "300 K": 0.968, "400 K": 1.06, "500 K": 1.11, "600 K": 1.15}}, "dielectric_response": {"method": "Perturbation theory in r²SCAN+rVV10 by our DFT code, on a shifted 2×2×2 mesh, with the ions' part from the harmonic modes at Γ. One soft mode can dominate that part in a cell.", "known_error": "These weren't themselves checked against measurements. In 356 oxide cells both constants were a median 2% above those of a method in VASP, whose static constant erred by about 25% against measured oxides. That one was 1.6 to 1.8 times too high for five of nine films with much La or Zr, and only 0.4 to 0.6 of the four highest measured constants, those of Nb₂O₅, SrTa₂O₆, LaLuO₃ and a bismuth borate.", "electronic_dielectric_constant": 4.15, "static_dielectric_constant": 18.4, "mean_born_charges_e": {"Al": 2.93, "O": -2.42, "Zr": 5.06}}, "notes_on_the_results": {"remarks": ["1 of the 6 melts showed Bragg peaks at first, and ended amorphous only when cooled again, faster."]}, "run_times": ["r²SCAN+rVV10 relaxation, perturbation theory with a field and Allen–Feldman sums in our DFT code (98 atoms): 527 s on 16 vCPUs (AMD EPYC)."]}